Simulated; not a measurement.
{"formula": "NiIr8", "space_group": "I4/mmm", "property": "Mössbauer parameters", "of": {"nucleus": "193Ir"}, "method": {"name": "r²SCAN", "program": "dft", "known_error": "These runs use's own PAW data, which differ from the ground state's."}, "notes": ["Spin–orbit coupling is left out, which can move the gradients at and beside Ir. In our tests it moved some heavy elements' by next to nothing, and Bi's in Bi₂Se₃ by over half."], "structure": {"cell": {"a": 8.09, "c": 3.816}, "sites": [["Ni", "2a", 0, 0, 0], ["Ir", "8h", 0.3329, 0.3329, 0], ["Ir", "8i", 0.3329, 0, 0]], "relaxed_in": "r²SCAN", "starting_structure": "a calculated one from the Alexandria database"}, "values": {"sites": {"Ir1": {"isomer_shift_mm_per_s": 0.21, "quadrupole_splitting_mm_per_s": -1.08, "Vzz_1e21_V_per_m2": -6.84, "asymmetry": 0.41, "Vzz_axis": "at right angles to c"}, "Ir2": {"isomer_shift_mm_per_s": 0.15, "quadrupole_splitting_mm_per_s": 0.81, "Vzz_1e21_V_per_m2": 5.01, "asymmetry": 0.53, "Vzz_axis": "at right angles to c (along its bonds to Ir and Ni)"}}, "mean_isomer_shift_mm_per_s": 0.18}, "ground_state": {"method": "r²SCAN", "program": "dft", "energy_above_hull_meV_per_atom": 33, "magnetic_order": "none", "kind_of_order_is_decided_in_this_method": false}, "notes_on_the_results": {"notes": ["The parameters are for atoms at rest. Velocities are for the γ ray of 73 keV. The splitting has the sign of eQVzz, for the ground level's tabulated quadrupole moment Q of +751 mb (Stone, IAEA, INDC(NDS)-0833, 2021). A site's number counts its element's sites in the structure's order.", "By Löwdin's projections in the DFT code, Ir1's d orbitals hold 7.86 electrons, and dxy + dx²−y² − (dxz + dyz)/2 − dz² is 0.00, with z along the axis of Vzz; Ir2's d orbitals hold 7.88 electrons, and dxy + dx²−y² − (dxz + dyz)/2 − dz² is 0.00, with z along the axis of Vzz. These counts move charge from anions to cations, so they compare only between sites with like neighbours, and to about 0.03 electron. A positive imbalance makes Vzz more positive, but uneven p orbitals, which aren't counted, often outweigh it.", "The isomer shift is against Ir metal, from the density at the nucleus by a straight line that is fitted to the measured shifts of 7 sites. So few sites make the known error itself unsure, and five of them are complex ions, which we calculated in salts of our own choice."]}, "run_times": {"this_property": ["r²SCAN single point with electric field gradients (9 atoms, 3,000 k-points): 1.9 min on 4 vCPUs (Intel Xeon).", "r²SCAN single point with electric field gradients on a coarser k-mesh as a check (9 atoms, 1,536 k-points): 30 s on 4 vCPUs (Intel Xeon).", "r²SCAN single point (9 atoms, 648 k-points): 32 s on 4 vCPUs (AMD EPYC).", "Together these used 12 vCPU-minutes."]}}